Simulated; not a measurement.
{"what": "The least recoil energy that knocks MoS off a surface, as in sputtering and in the ion step of plasma atomic layer etching", "surface": "bare Mo(100), then modified (added S: 1 in the cell, or 1.3 per nm²)", "kick": "It's given to the group MoS, led by its Mo, with ligands that it shared with its neighbours, along the outward normal. All its atoms get the same velocity, whereas a real collision usually hits one. Of a recoil of the Mo alone, only 75% would be the motion of the group as a whole, so its threshold could be quite different.", "series": "Other records change the material, its ending, the modifier, its coverage, the kicked atoms or the angle.", "method": "Born–Oppenheimer molecular dynamics in plane-wave PAW DFT, with r²SCAN in VASP, a cutoff of 400 eV and no dipole correction. It has a shifted 2×2 mesh, Gaussian smearing of 0.2 eV, whose free energy it follows, and the PAW files Mo and S.", "search": "The kicked atoms are given one common velocity, and the rest start still, at 0 K. Velocity Verlet moves them on VASP's forces, with no thermostat and a time step that keeps each move under about 0.1 Å. As bonds stretch, the electrons are solved again from spin-polarised starts, and a lower state is taken. A trial near the threshold then goes back to about where that state became the lower. The energy that it still gains is added to the outward motion of the kicked atoms and their ligands. A trial ends once the leading atom has turned back, or has come clear, with whatever it carries, by 2.5 Å more than the covalent radii's sum and at least 4 Å, or by 0.8 Å less once it's over the whole slab and pulled by under 0.2 eV/Å. One that does neither in 1.6 ps or 700 steps, or that nears the slab's next image, counts as not leaving. One that is clear counts as leaving if it has energy to spare. That is its kinetic energy along the normal, less the binding that remains and the numerical drift of the total energy, of which a hot molecule, or one with atoms that weren't kicked, is charged only its rise's share. The binding comes from the slab and the fragment calculated apart, each neutral and as it stands. Kicks are tried until one that takes it off and one that doesn't lie within 6%. That assumes that a stronger kick never does less, which can fail where the atom runs into others or can take them with it. Where that seemed likely, a weaker kick was tried too.", "limits": "This is one site and one direction, and counts only the first flight. What leaves is taken to be neutral, and the electrons stay in their lowest state that was found. Their total spin is free to change, which a real flight may be too quick for, and would then cost more. There are no vibrations, which would spread the threshold, and no spin–orbit coupling, which would lower it for a heavy open-shell atom. It isn't the ion energy at which sputtering begins, since an ion passes on only part of its energy, and that has to be turned outwards.", "check_against_measurements": "Three thresholds in r²SCAN were checked against electron-beam damage. A threshold's largest part is the energy to free an atom, which was checked by 24 elements' cohesive energies, without zero-point or spin–orbit terms. In r²SCAN those are a mean of 0.36 eV (6%) off, and the differences between elements 0.51 eV (25%), of which 94% have the right sign. The three thresholds meet the marks that were set beforehand, but those differences miss theirs, of 20%, so a comparison between elemental solids is rough. Mo's own cohesive energy is 5.70 eV, 16.5% under the measured one (Kittel, 2005). Its bonds to other elements weren't checked.", "slab": "Mo₅₆S, over 79 Å². The slab was cut from the bulk crystal, with 7 atomic layers. The lowest 2 are held at the bulk's places. The modified layer is the lowest, in r²SCAN+rVV10 in our DFT code, of those that learned potentials proposed after 6,096 trial structures. A plasma leaves a layer that is less ordered, and often thicker. Its lattice is r²SCAN+rVV10's, from our DFT code. Its free atoms were relaxed in r²SCAN in VASP, to a largest force of 0.03 eV/Å.", "threshold_in_r²SCAN": {"eV": 10.1, "between_eV": [9.791, 10.33], "found": "as the middle of those two kicks, to within 2.7%", "the_Mo_leaves_just_above_it_as": "Mo"}, "doubts": ["Some of these results are doubtful; see the notes after them."], "the_kicked_atoms": {"about": "In r²SCAN, before the kick. Bonds are judged by distance, up to 1.25 times the covalent radii's sum, but none is counted between a compound's cations, and only one for an H on a non-metal. Bader's charges scatter by about 0.1 e between like atoms.", "kicked_mass_Da": 128.0, "depth_of_the_Mo_under_the_highest_atom_Å": 1.42, "bonds_to_the_rest_Å": {"Mo–Mo": [2.54, 2.58, 2.77, 2.79, 2.93, 2.93, 3.06, 3.13, 3.36], "S–Mo": [2.5, 2.54, 2.54, 2.96]}, "bonds_within_the_group_Å": {"Mo–S": [2.5]}, "Bader_charges_e": {"the_kicked_Mo": 0.14, "the_whole_group": -0.79, "mean_of_the_atoms_that_hold_it": {"Mo": 0.05}}, "the_slab's_moment_μB": 8.6}, "frozen_removal_energy": {"about": "The energy to take the kicked atoms far away with every atom frozen, theirs and the slab's, as single points on the r²SCAN structure. The slab and the free atoms are each neutral, and each the lowest that a few starting spins led to. The other methods start from r²SCAN's electronic states, and only rVV10 has long-range dispersion. Nothing relaxes, so it's more than a desorption energy.", "eV": {"r²SCAN": 10.1, "r²SCAN+rVV10": 10.64, "PBEsol": 12.15, "RPBE": 9.2}, "the_methods": "agree that it costs energy", "spread_eV": 2.94, "spread_%_of_r²SCAN's": 29.1, "moments_in_r²SCAN_μB": {"free MoS": 4, "the slab that is left": 8.77}, "note": "The slab that is left has 1.0 μB in PBEsol and 0.1 μB in RPBE."}, "trials_in_r²SCAN": [{"kick_eV": 8.322, "outcome": "the Mo turned back", "after_fs": 352, "steps_calculated": 99, "highest_rise_of_the_group's_centre_Å": 2.69, "gained_by_changes_of_spin_state_eV": 0.06, "drift_of_the_total_energy_%_of_the_kick": -0.1}, {"kick_eV": 9.791, "outcome": "the Mo turned back", "after_fs": 313, "steps_calculated": 84, "highest_rise_of_the_group's_centre_Å": 3.54, "drift_of_the_total_energy_%_of_the_kick": -1.4}, {"kick_eV": 10.33, "outcome": "Mo leaves", "kicked_atoms_that_the_Mo_left_behind": ["S"], "after_fs": 412, "steps_calculated": 110, "highest_rise_of_the_group's_centre_Å": 5.31, "kinetic_energy_along_the_normal_eV": 0.01, "binding_that_remains_eV": 0.09, "spare_eV": 0.13, "drift_of_the_total_energy_%_of_the_kick": -2.0}, {"kick_eV": 11.1, "outcome": "Mo leaves", "kicked_atoms_that_the_Mo_left_behind": ["S"], "after_fs": 238, "steps_calculated": 80, "highest_rise_of_the_group's_centre_Å": 5.54, "kinetic_energy_along_the_normal_eV": 1.09, "binding_that_remains_eV": 0.06, "spare_eV": 1.02, "gained_by_changes_of_spin_state_eV": 0.08, "drift_of_the_total_energy_%_of_the_kick": 0.1}, {"kick_eV": 14.44, "outcome": "MoS leaves", "after_fs": 169, "steps_calculated": 65, "highest_rise_of_the_group's_centre_Å": 5.16, "kinetic_energy_along_the_normal_eV": 3.91, "binding_that_remains_eV": 0.23, "spare_eV": 3.9, "drift_of_the_total_energy_%_of_the_kick": -1.5}], "the_slowest_flight_that_left": {"about": "In r²SCAN, after the kick of 10.33 eV. The rise, the kinetic energy and the pull are along the normal, for the centre of mass of the kicked atoms with any ligands that hung on them, less any that have broken away. Their moment is that within the PAW spheres, which hold only part of it.", "columns": ["fs", "rise_Å", "kinetic_energy_eV", "the_cell's_potential_energy_eV", "pull_back_eV_per_Å", "moment_μB"], "rows": [[14.58, 0.56, 8.62, 1.67, 5.06, 0.08], [29.89, 1.06, 6.15, 3.72, 4.47, 2.71], [46.89, 1.54, 4.23, 5.3, 3.57, 3.02], [70.3, 2.06, 2.6, 6.77, 2.74, 3.22], [98.82, 2.54, 1.31, 7.57, 2.76, 3.76], [153.82, 3.01, 0.2, 7.43, -2.46, 4.43], [206.11, 3.5, 0.48, 7.81, 1.91, 4.27], [299.54, 5.06, 0.05, 8.41, 0.14, 4.56], [303.78, 5.07, 0.04, 8.32, 0.13, 4.57], [308.03, 5.09, 0.04, 8.18, 0.12, 4.57]], "hardest_pull_eV_per_Å": 5.32, "at_a_rise_of_Å": 0.64, "as_Mo_comes_clear": {"angle_from_the_normal_deg": 81, "kinetic_energy_of_its_sideways_motion_eV": 0.4, "kinetic_energy_of_the_slab_eV": 2.45, "largest_move_of_an_atom_of_the_slab_Å": 0.49}}, "tests_of_the_method": {"The frozen removal energy in r²SCAN on a shifted 4×4 mesh": {"eV": 10.07, "difference_eV": -0.03, "difference_%": -0.3}, "The frozen removal energy in r²SCAN with harder or semicore PAW files at 600 eV": {"eV": 9.97, "difference_eV": -0.13, "difference_%": -1.3}}, "structure": {"about": "In Å, with atoms counted from 0.", "cell": [[8.893, 0.0, 0.0], [0.0, 8.893, 0.0], [0.0, 0.0, 24.5]], "symbols": ["Mo", "Mo", "Mo", "Mo", "Mo", "Mo", "Mo", "Mo", "Mo", "Mo", "Mo", "Mo", "Mo", "Mo", "Mo", "Mo", "Mo", "Mo", "Mo", "Mo", "Mo", "Mo", "Mo", "Mo", "Mo", "Mo", "Mo", "Mo", "Mo", "Mo", "Mo", "Mo", "Mo", "Mo", "Mo", "Mo", "Mo", "Mo", "Mo", "Mo", "Mo", "Mo", "Mo", "Mo", "Mo", "Mo", "Mo", "Mo", "Mo", "Mo", "Mo", "Mo", "Mo", "Mo", "Mo", "Mo", "S"], "positions": [[0.0, 2.223, 2.0], [2.223, 4.446, 2.0], [0.0, 6.67, 2.0], [2.223, 0.0, 2.0], [4.446, 2.223, 2.0], [6.67, 4.446, 2.0], [4.446, 6.67, 2.0], [6.67, 0.0, 2.0], [0.0, 0.0, 3.572], [2.223, 2.223, 3.572], [0.0, 4.446, 3.572], [2.223, 6.67, 3.572], [4.446, 0.0, 3.572], [6.67, 2.223, 3.572], [4.446, 4.446, 3.572], [6.67, 6.67, 3.572], [-0.001, 6.67, 5.107], [2.226, -0.004, 5.098], [0.001, 2.224, 5.107], [2.224, 4.445, 5.107], [4.442, 6.672, 5.098], [6.67, -0.002, 5.104], [4.444, 2.224, 5.104], [6.67, 4.447, 5.107], [0.005, 4.451, 6.702], [2.221, 6.668, 6.728], [0.002, -0.002, 6.711], [2.223, 2.222, 6.704], [4.444, 4.448, 6.711], [6.668, 6.669, 6.704], [4.446, -0.001, 6.721], [6.672, 2.226, 6.69], [0.017, 2.22, 8.246], [2.223, 4.457, 8.244], [0.011, 6.669, 8.244], [2.223, -0.016, 8.206], [4.444, 2.216, 8.241], [6.667, 4.463, 8.246], [4.43, 6.669, 8.206], [6.662, -0.003, 8.241], [0.012, -0.026, 9.868], [2.232, 2.181, 9.84], [0.03, 4.476, 9.85], [2.243, 6.689, 9.93], [4.425, -0.022, 9.908], [6.671, 2.225, 9.755], [4.421, 4.458, 9.868], [6.628, 6.678, 9.84], [-0.304, 6.711, 11.262], [2.222, -0.008, 11.213], [-0.142, 2.358, 11.287], [2.264, 4.143, 11.262], [4.439, 6.668, 11.213], [6.815, 0.155, 11.294], [4.602, 2.369, 11.294], [6.805, 4.304, 11.287], [6.654, 2.208, 12.713]], "held_atoms": [0, 1, 2, 3, 4, 5, 6, 7, 8, 9, 10, 11, 12, 13, 14, 15], "kicked_atoms": [53, 56], "direction_of_the_kick": [0, 0, 1], "moves_of_over_0.2_Å_by_the_end_of_the_trial_at_10.33_eV": {"Mo 43": [0.03, -0.14, -0.19], "Mo 44": [0.05, -0.02, -0.29], "Mo 48": [0.39, -0.28, -0.11], "Mo 49": [-0.17, 0.13, 0.01], "Mo 50": [0.07, -0.31, -0.07], "Mo 53": [0.38, 2.39, 5.31], "Mo 54": [-0.17, -0.26, -0.16], "Mo 55": [-0.14, 0.15, -0.01], "S 56": [0.26, 0.02, -0.42]}}, "notes_on_the_results": {"doubts": ["r²SCAN gives this metal's slab magnetic moments, which the real one probably lacks."]}, "run_times": ["r²SCAN relaxation in VASP (57 atoms): 2,503 s on 32 vCPUs (AMD EPYC).", "single point in VASP (r²SCAN), 9 runs (55 to 57 atoms): 767 to 7,748 s each on 32 vCPUs (AMD EPYC, Intel Xeon).", "single points of a free atom or molecule in VASP, in several spin states (r²SCAN), 4 runs (1 to 2 atoms): 260 to 793 s each on 16 vCPUs (AMD EPYC, Intel Xeon).", "a leg of a r²SCAN trajectory in VASP, 18 runs (57 atoms): 2,556 to 11,746 s each on 32 vCPUs (AMD EPYC, Intel Xeon).", "single points in VASP (r²SCAN, r²SCAN+rVV10, PBEsol, RPBE), 2 runs (55 to 57 atoms): 2,087 to 2,512 s each on 32 vCPUs (AMD EPYC).", "single points of a free atom or molecule in VASP, in several spin states (r²SCAN, r²SCAN+rVV10, PBEsol, RPBE) (2 atoms): 502 s on 16 vCPUs (AMD EPYC).", "r²SCAN single point in VASP, with Bader's charges by critic2 (57 atoms): 1,016 s on 32 vCPUs (Intel Xeon)."]}